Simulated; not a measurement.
{"property": "formation energy and charge levels of a defect in a 2D semiconductor or insulator", "host": "monolayer MoS₂ (2H)", "formula": "MoS2", "defect": "an interstitial of Nb inside the layer", "symbol": "Nb_i", "series": ["Interstitials in monolayer MoS₂, with what is put in changing", "Monolayers with Nb as an interstitial, with the host changing"], "method": "Plane-wave PAW DFT in our DFT code, on a free-standing monolayer that repeats only in its plane, with no symmetry and no vibrations. r²SCAN+rVV10 made 103 rough relaxations in a cell of 48 sites at one k-point, from different sites, remade bonds, random moves and net spins, and from the lowest neutral shapes among 120 relaxations in the learned potential PET-MAD and in another. r²SCAN+rVV10 relaxed the lowest few at each charge in the main cell of 108 sites at Γ, and HSE06, which has no dispersion here, relaxed the lowest few of those, and each charge's shape at the next. r²SCAN+rVV10 also tried HSE06's lowest. rev-vdW-DF2 relaxed only r²SCAN+rVV10's lowest, or failing that HSE06's. Each of these three functionals has its own lattice, which is held. Forces were brought under 0.025 eV/Å. The charges from −2 to +2 were tried. The screened hybrid is a single point on HSE06's structure. It is r²SCAN with a share of exact exchange that follows the sheet's calculated screening, from 6% at short range to 100% at long range. Spin–orbit coupling is only in the values that name it, which are single points with any moment along the normal. Each listed charge's lowest state in the main cell was tested by our DFT code's search for lower electronic states. A charged cell is corrected to a lone defect by our own form of the dielectric-slab correction (after Komsa and others, Phys. Rev. X 4, 031044), with r²SCAN+rVV10's static polarisabilities and the far atoms' potentials.", "lab_check_and_known_error": "This kind missed its lab check for levels, sites and ionisation energies, and passed it for the type of doping. The levels were measured by tunnelling in Mo and W dichalcogenides on substrates, while these sheets are free, and are themselves uncertain by 0.1 to 0.35 eV. With spin–orbit shifts added, HSE06's one-electron levels missed 21 measured depths by 0.30 eV on average (14% of the gap, against a mark of 10%), mostly by being shallower, and ordered 87% of clearly different pairs rightly. Its charge transition levels missed 12 by 0.29 eV (15%), the screened hybrid's by 0.27 (14%), and both ordered only 55% rightly. HSE06 had the measured type of doping in 24 of 26 cases, and the site, shape or spin in 10 of 14, some of them measured on thicker crystals, and two hosts' ionisation energies missed by 3% on average. Before doubtful measurements were set aside those were 25 of 29, 10 of 15 and, for three hosts, 6%. No formation energy was checked against a measurement. In r²SCAN+rVV10, and mostly in Mo and W dichalcogenides, a cell about twice as large moved formation energies and levels by 0.02 eV on average (under 1% of the mean energy or gap), though a shallow carrier's can move by 0.2. In that functional VASP repeated 49 formation energies to 0.02 eV on average (0.7% of their mean size), and 99 levels to under 0.01 eV (0.3% of the gap). In 59 cases from across this kind, a search with three times the starts found an HSE06 state that was over 0.1 eV lower (4% of a typical gap) at 10 of 195 charges, by up to 0.85 eV, though at none in a Mo or W dichalcogenide.", "definitions": "A defect counts as named while its guests stay near their sites and no other atom leaves its own by most of a bond. Other defects of the same atoms, such as swaps, weren't searched in full. Charge transition levels are thermodynamic, between the lowest shapes and spins found at each charge, and include the weakly screened energy of charging a sheet in vacuum. Of the band gaps, only the screened hybrid's and G₀W₀'s have that energy too, so a level just beyond another method's edge (a negative depth) can be inside a free sheet's gap. The screened hybrid's depths can be a few tenths of an eV too large, as its gap is mostly wider than G₀W₀'s and lacks spin–orbit coupling. A substrate or a dielectric would narrow the gap, and make donors and acceptors shallower. A carrier spreads over the cell if its mean weight on the outer half of the atoms is over 60% of that on all. A charge that is only such a carrier isn't counted, and a method that doesn't hold a charge has no value for its levels. A defect that is positive at mid-gap acts as a donor, and one that is negative as an acceptor, while a neutral one may still be a deep trap. There two charges are given where a level lies within 0.1 eV, and a neutral defect's spread carrier counts as given up. The screening length is 2π times the in-plane polarisability. One-electron levels are Kohn–Sham eigenvalues above that method's valence band, aligned by the far atoms with no charge correction. They're among the ten bands on either side of the last filled one, less those that spread over the cell. Without spin or spin–orbit coupling each holds two electrons. HSE06's solid reservoirs have r²SCAN+rVV10's cells, which are scaled to its own minimum unless they hold layers, chains or molecules. In a limit that is rich in one of the host's elements, the monolayer sets the other's, and no further compound is considered. A method in which the monolayer is unstable against its elements has no such limits. Heights count from the bent sheet, and nearest atoms are in Å from the defect's middle, with z along the normal. Moments are Hirshfeld's. A small v is a vacancy.", "notes": ["In HSE06 and r²SCAN+rVV10 neutral Nb_i is metastable, since the same atoms are lower as another defect, which is described at the end. No barrier between them was calculated, and no other neutral value is of that form.", "Nb_i(+1) is counted, in r²SCAN+rVV10 and the runs that start from it, with a net spin of 0 μB.", "Nb_i(+1) has another spin within 0.05 eV in HSE06, so its spin is undecided.", "In r²SCAN+rVV10 the level to the charge -2 lies well inside the conduction band, and isn't listed."], "host_values": {"lattice_constants_Å": {"HSE06": [3.15], "r²SCAN+rVV10": [3.172], "rev-vdW-DF2": [3.17]}, "bonds_in_HSE06_Å": {"Mo–S": [2.39]}, "band_gap_eV": {"HSE06": 2.22, "screened hybrid": 2.75, "r²SCAN+rVV10": 1.77, "rev-vdW-DF2": 1.73, "r²SCAN+rVV10 with spin–orbit coupling": 1.73, "G₀W₀ from r²SCAN, on HSE06's structure": 2.49}, "valence_band_from_the_vacuum_eV": {"HSE06": -6.38, "screened hybrid": -6.66, "r²SCAN+rVV10": -6.16, "rev-vdW-DF2": -6.16, "r²SCAN+rVV10 with spin–orbit coupling": -6.12}, "static_screening_length_in_r²SCAN+rVV10_Å": 42.2, "formation_energy_eV_per_formula_unit": {"HSE06": -2.92, "r²SCAN+rVV10": -2.78, "rev-vdW-DF2": -2.68}}, "formation_energy_when_neutral_eV": {"caution": "Some of these results are doubtful; see the notes after them.", "from bcc Nb": {"HSE06": 4.26, "r²SCAN+rVV10": 4.15, "rev-vdW-DF2": 4.21}, "notes_on_the_results": {"caution": ["At the charge 0 the same atoms were 1.9 eV lower as another defect, in HSE06, which isn't counted."]}}, "energy_released_as_the_free_neutral_atom_joins_the_sheet_eV": {"HSE06": 1.89, "r²SCAN+rVV10": 2.61, "rev-vdW-DF2": 3.14}, "charge_with_the_Fermi_level_at_mid_gap": {"HSE06": "0", "screened hybrid": "0", "r²SCAN+rVV10": "0", "rev-vdW-DF2": "0"}, "charges_stable_within_the_gap": {"HSE06": [1, 0, -1], "screened hybrid": [1, 0, -1]}, "charge_transition_levels": [{"transition": "(+2/+1)", "caution": "Some of these results are doubtful; see the notes after them.", "from_the_vacuum_eV": {"HSE06": -6.81, "screened hybrid": -6.78, "r²SCAN+rVV10": -6.81, "rev-vdW-DF2": -6.94, "r²SCAN+rVV10 with spin–orbit coupling": -6.8}, "above_the_valence_band_eV": {"HSE06": -0.44, "screened hybrid": -0.12, "r²SCAN+rVV10": -0.65, "rev-vdW-DF2": -0.78, "r²SCAN+rVV10 with spin–orbit coupling": -0.68}, "below_the_conduction_band_eV": {"HSE06": 2.66, "screened hybrid": 2.87, "r²SCAN+rVV10": 2.42, "rev-vdW-DF2": 2.5, "r²SCAN+rVV10 with spin–orbit coupling": 2.41}, "notes_on_the_results": {"caution": ["At the charge +1, r²SCAN+rVV10 has another shape or spin than HSE06, and rev-vdW-DF2 starts from that. At the charge +2 the same atoms were 0.8 eV lower as another defect, in r²SCAN+rVV10's rough search, which isn't counted. At the charge +1 the same atoms were 1.4 eV lower as another defect, in r²SCAN+rVV10's rough search, which isn't counted."]}}, {"transition": "(+1/0)", "caution": "Some of these results are doubtful; see the notes after them.", "from_the_vacuum_eV": {"HSE06": -5.97, "screened hybrid": -5.94, "r²SCAN+rVV10": -5.96, "rev-vdW-DF2": -5.98, "r²SCAN+rVV10 with spin–orbit coupling": -5.95}, "above_the_valence_band_eV": {"HSE06": 0.41, "screened hybrid": 0.72, "r²SCAN+rVV10": 0.2, "rev-vdW-DF2": 0.18, "r²SCAN+rVV10 with spin–orbit coupling": 0.17}, "below_the_conduction_band_eV": {"HSE06": 1.81, "screened hybrid": 2.03, "r²SCAN+rVV10": 1.56, "rev-vdW-DF2": 1.55, "r²SCAN+rVV10 with spin–orbit coupling": 1.56}, "notes_on_the_results": {"caution": ["At the charge +1, r²SCAN+rVV10 has another shape or spin than HSE06, and rev-vdW-DF2 starts from that. At the charge +1 the same atoms were 1.4 eV lower as another defect, in r²SCAN+rVV10's rough search, which isn't counted. At the charge 0 the same atoms were 1.9 eV lower as another defect, in HSE06, which isn't counted."]}}, {"transition": "(0/-1)", "caution": "Some of these results are doubtful; see the notes after them.", "from_the_vacuum_eV": {"HSE06": -5.02, "screened hybrid": -5.02, "r²SCAN+rVV10": -4.98, "rev-vdW-DF2": -5.05, "r²SCAN+rVV10 with spin–orbit coupling": -4.98}, "above_the_valence_band_eV": {"HSE06": 1.35, "screened hybrid": 1.64, "r²SCAN+rVV10": 1.18, "rev-vdW-DF2": 1.11, "r²SCAN+rVV10 with spin–orbit coupling": 1.14}, "below_the_conduction_band_eV": {"HSE06": 0.87, "screened hybrid": 1.11, "r²SCAN+rVV10": 0.59, "rev-vdW-DF2": 0.62, "r²SCAN+rVV10 with spin–orbit coupling": 0.59}, "notes_on_the_results": {"caution": ["At the charge 0 the same atoms were 1.9 eV lower as another defect, in HSE06, which isn't counted."]}}], "agreement_of_the_methods": "HSE06, r²SCAN+rVV10 and rev-vdW-DF2 agree on the sign of the formation energy from the elements, and span 0.11 eV, or 3% of the largest. HSE06, screened hybrid, r²SCAN+rVV10 and rev-vdW-DF2 agree on its charge at mid-gap. From the vacuum, the 4 functionals' (+2/+1) levels span 0.16 eV, or 7% of HSE06's gap. From the vacuum, the 4 functionals' (+1/0) levels span 0.04 eV, or 2% of HSE06's gap. From the vacuum, the 4 functionals' (0/-1) levels span 0.07 eV, or 3% of HSE06's gap.", "states": [{"charge": 2, "method": "HSE06", "net_spin_μB": 3, "structure": "One Mo lies 1.11 Å along the normal from a site of Mo, with 3 S at 2.25 Å, 1 Nb at 2.40 Å and 6 Mo at 3.41 Å. From it, that site's other neighbours are 3 S at 3.66 Å. One Nb lies 1.29 Å along the normal from a site of Mo, with 3 S at 2.30 Å and 7 Mo at 2.40 and 3.48 (×6) Å.", "largest_moments_μB": ["Mo 0.92", "Mo 0.26", "Mo 0.26", "Mo 0.26", "Mo 0.26", "Mo 0.26", "Mo 0.26"], "Bader_charges_e": ["Mo +0.88", "Nb +1.49"], "one_electron_levels_in_the_gap_eV": {"HSE06": ["0.10: up, filled, 58% on Mo, 39% on S", "1.73 (×2): up, empty, 42% on Mo, 29% on Nb, 29% on S", "2.00: up, empty, 78% on Mo, 21% on S", "0.89 (×3): down, empty, 57% on Mo, 30% on S, 12% on Nb"], "r²SCAN+rVV10 with spin–orbit coupling": ["0.09: filled", "0.44: empty", "0.49 (×2): empty", "1.24 (×2): empty", "1.50: empty", "1.64 (×2): empty", "1.70: empty"]}, "charge_correction_eV": 3.12, "nearest_atoms": ["Mo 0.00 0.00 -1.07", "Nb 0.00 0.00 1.33", "S 0.00 2.17 -1.68", "S 1.88 -1.08 -1.68", "S -1.88 -1.08 -1.68", "S 0.00 2.25 1.81", "S 1.95 -1.13 1.81", "S -1.95 -1.13 1.81", "Mo -3.23 -0.02 0.04", "Mo -1.63 -2.78 0.04", "Mo -1.59 2.80 0.04", "Mo 1.63 -2.78 0.04", "Mo 3.22 -0.02 0.04", "Mo 1.59 2.80 0.04", "S 3.18 1.83 1.56", "S 3.16 1.82 -1.50", "S -3.16 1.83 -1.50", "S 0.00 -3.65 -1.50", "S -3.18 1.83 1.56", "S 0.00 -3.67 1.56"], "next_states_found": [{"higher_by_eV": {"HSE06": 0.11}, "net_spin_μB": 1, "structure": "One Mo lies 1.09 Å along the normal from a site of Mo, with 3 S at 2.25 Å, 1 Nb at 2.35 Å and 6 Mo at 3.39 (×2), 3.41 (×2) and 3.44 (×2) Å. From it, that site's other neighbours are 3 S at 3.62 (×2) and 3.65 Å. One Nb lies 1.25 Å along the normal from a site of Mo, with 3 S at 2.31 Å and 7 Mo at 2.35, 3.44 (×2), 3.46 (×2) and 3.50 (×2) Å."}]}, {"charge": 1, "method": "HSE06", "net_spin_μB": 2, "structure": "One Mo lies 1.07 Å along the normal and 0.06 Å sideways from a site of Mo, with 3 S at 2.26 Å, 1 Nb at 2.31 Å and 6 Mo at 3.35 (×2) and 3.43 (×4) Å. From it, that site's other neighbours are 3 S at 3.61 and 3.64 (×2) Å. One Nb lies 1.23 Å along the normal and 0.07 Å sideways from a site of Mo, with 7 Mo at 2.31, 3.40 (×2) and 3.49 (×4) Å and 3 S at 2.32 Å.", "largest_moments_μB": ["Mo 0.42", "Mo 0.28", "Mo 0.27", "Mo 0.22", "Mo 0.21", "Mo 0.12", "Mo 0.11"], "Bader_charges_e": ["Mo +0.82", "Nb +1.41"], "one_electron_levels_in_the_gap_eV": {"HSE06": ["0.14: up, filled, 70% on Mo, 26% on S", "0.21: up, filled, 68% on Mo, 26% on S, 6% on Nb", "0.31: up, filled, 57% on Mo, 40% on S", "2.11: up, empty, 78% on Mo, 22% on S", "2.15: up, empty, 47% on Mo, 30% on S, 23% on Nb", "0.35: down, filled, 64% on Mo, 26% on S, 9% on Nb", "1.03 (×2): down, empty, 59% on Mo, 32% on S, 9% on Nb"], "r²SCAN+rVV10 with spin–orbit coupling": ["0.21 (×2): filled", "0.27 (×2): filled", "0.54 (×2): empty"]}, "charge_correction_eV": 0.8, "nearest_atoms": ["Mo 0.00 0.00 -1.03", "Nb 0.00 0.00 1.27", "S 1.83 -1.15 -1.68", "S -0.08 2.17 -1.68", "S -1.89 -1.09 -1.65", "S -0.08 2.26 1.81", "S 1.91 -1.20 1.82", "S -1.96 -1.13 1.79", "Mo -3.26 -0.04 0.04", "Mo -1.67 -2.80 0.04", "Mo 3.17 -0.12 0.04", "Mo 1.48 2.81 0.04", "Mo -1.67 2.80 0.04", "Mo 1.59 -2.84 0.04", "S 3.07 1.77 1.54", "S 3.06 1.77 -1.47"], "next_states_found": [{"higher_by_eV": {"HSE06": 0.04}, "net_spin_μB": 0, "structure": "One Mo lies 1.04 Å along the normal from a site of Mo, with 1 Nb at 2.24 Å, 3 S at 2.27 Å and 6 Mo at 3.41 Å. From it, that site's other neighbours are 3 S at 3.58 Å. One Nb lies 1.20 Å along the normal from a site of Mo, with 7 Mo at 2.24 and 3.46 (×6) Å and 3 S at 2.33 Å. Its moments are opposed (a broken-symmetry state), so this isn't a true gap between multiplets."}]}, {"charge": 0, "method": "HSE06", "net_spin_μB": 1, "structure": "One Mo lies 1.04 Å along the normal from a site of Mo, with 1 Nb at 2.22 Å, 3 S at 2.28 Å and 6 Mo at 3.40 Å. From it, that site's other neighbours are 3 S at 3.60 Å. One Nb lies 1.19 Å along the normal from a site of Mo, with 7 Mo at 2.22 and 3.45 (×6) Å and 3 S at 2.34 Å.", "largest_moments_μB": ["Mo 0.14", "Mo 0.14", "Mo 0.14", "Mo 0.14", "Mo 0.13", "Mo 0.13", "Mo -0.07"], "Bader_charges_e": ["Mo +0.77", "Nb +1.33"], "one_electron_levels_in_the_gap_eV": {"HSE06": ["0.43 (×2): up, filled, 64% on Mo, 26% on S, 10% on Nb", "0.55: up, filled, 57% on Mo, 40% on S", "0.49 (×2): down, filled, 65% on Mo, 26% on S, 9% on Nb", "1.16: down, empty, 58% on Mo, 39% on S"], "r²SCAN+rVV10 with spin–orbit coupling": ["0.37: filled", "0.42 (×2): filled", "0.47: filled", "0.51: filled", "0.79: empty"]}, "nearest_atoms": ["Mo 0.00 0.00 -1.00", "Nb 0.00 0.00 1.23", "S 0.00 2.18 -1.66", "S 1.88 -1.09 -1.66", "S -1.88 -1.09 -1.66", "S 0.00 2.27 1.80", "S 1.96 -1.14 1.80", "S -1.96 -1.13 1.80", "Mo -3.24 -0.05 0.04", "Mo 3.23 -0.05 0.04", "Mo -1.66 -2.78 0.04", "Mo 1.57 2.83 0.04", "Mo -1.58 2.83 0.04", "Mo 1.66 -2.78 0.04", "S 3.16 1.82 1.55", "S 3.14 1.82 -1.49", "S -3.16 1.82 1.55", "S 0.00 -3.65 1.55", "S -3.15 1.82 -1.49", "S 0.00 -3.63 -1.49"]}, {"charge": -1, "method": "HSE06", "net_spin_μB": 0, "structure": "One Mo lies 1.04 Å along the normal from a site of Mo, with 1 Nb at 2.23 Å, 3 S at 2.27 Å and 6 Mo at 3.39 Å. From it, that site's other neighbours are 3 S at 3.62 Å. One Nb lies 1.19 Å along the normal from a site of Mo, with 7 Mo at 2.23 and 3.44 (×6) Å and 3 S at 2.33 Å.", "Bader_charges_e": ["Mo +0.80", "Nb +1.35"], "one_electron_levels_in_the_gap_eV": {"HSE06": ["0.66 (×2): filled, 63% on Mo, 26% on S, 11% on Nb", "0.81: filled, 57% on Mo, 40% on S"], "r²SCAN+rVV10 with spin–orbit coupling": ["0.00 (×2): filled", "0.59 (×2): filled", "0.63 (×2): filled", "0.76 (×2): filled"]}, "charge_correction_eV": 0.74, "nearest_atoms": ["Mo 0.00 0.00 -1.01", "Nb 0.00 0.00 1.23", "S 0.00 2.17 -1.70", "S 1.87 -1.09 -1.70", "S -1.88 -1.08 -1.70", "S 1.95 -1.13 1.83", "S 0.00 2.25 1.83", "S -1.95 -1.13 1.83", "Mo -3.23 -0.05 0.04", "Mo -1.65 -2.77 0.03", "Mo 3.22 -0.05 0.04", "Mo 1.57 2.81 0.04", "Mo -1.58 2.81 0.04", "Mo 1.65 -2.77 0.03", "S 3.15 1.82 1.55", "S 3.13 1.81 -1.48", "S 0.00 -3.64 1.54", "S -3.16 1.82 1.55", "S -3.14 1.81 -1.48", "S 0.00 -3.63 -1.49"]}], "lowest_neutral_shapes_of_the_search": [{"method": "r²SCAN+rVV10, roughly, in the small cell", "above_the_lowest_eV": 0.0, "net_spin_μB": 1, "structure": "One Mo lies 1.07 Å along the normal from a site of Mo, with 3 S at 2.26 (×2) and 2.28 Å, 1 Nb at 2.27 Å and 6 Mo at 3.38 (×2), 3.40 (×2) and 3.42 (×2) Å. From it, that site's other neighbours are 3 S at 3.63 (×2) and 3.65 Å. One Nb lies 1.21 Å along the normal from a site of Mo, with 7 Mo at 2.27, 3.43 (×2), 3.45 (×2) and 3.47 (×2) Å and 3 S at 2.33 Å."}, {"method": "r²SCAN+rVV10, roughly, in the small cell", "above_the_lowest_eV": 0.32, "net_spin_μB": 1, "structure": "One Mo lies 1.67 Å along the normal and 0.91 Å sideways from a site of Mo, with 4 S at 2.28 (×2), 2.48 and 2.59 Å, 1 Nb at 2.39 Å and 2 Mo at 2.94 Å. From it, that site's other neighbours are 3 S at 3.78 (×2) and 4.55 Å. One Nb lies 0.52 Å along the normal from a site of Mo, with 4 S at 2.35 (×2), 2.41 and 2.50 Å and 7 Mo at 2.39, 3.20 (×2), 3.29 (×2) and 3.33 (×2) Å."}, {"method": "r²SCAN+rVV10, roughly, in the small cell", "above_the_lowest_eV": 1.29, "net_spin_μB": 1, "structure": "One Mo lies 0.96 Å along the normal and 0.80 Å sideways from a site of Mo, with 5 S at 2.25, 2.30, 2.40, 2.69 and 2.86 Å, 1 Nb at 2.50 Å and 4 Mo at 2.78, 2.81, 3.47 and 3.51 Å. From it, that site's other neighbours are 2 S at 3.53 and 4.41 Å. One Nb lies 1.08 Å along the normal and 0.77 Å sideways from a site of Mo, with 5 S at 2.33 (×2), 2.46, 2.57 and 2.82 Å and 5 Mo at 2.50, 2.82, 2.89, 3.45 and 3.60 Å. The sheet bends by 0.2 Å across the cell."}, {"method": "r²SCAN+rVV10, roughly, in the small cell", "above_the_lowest_eV": 1.35, "net_spin_μB": 1, "structure": "One Mo lies 1.02 Å along the normal and 0.90 Å sideways from a site of Mo, with 5 S at 2.28 (×2), 2.42, 2.51 and 2.62 Å, 1 Nb at 2.54 Å and 3 Mo at 2.68, 2.92 and 3.29 Å. From it, that site's other neighbours are 2 S at 3.78 and 4.31 Å. One Nb lies 0.85 Å along the normal and 0.93 Å sideways from a site of Mo, with 6 S at 2.31, 2.33, 2.54, 2.65, 2.77 and 3.03 Å and 5 Mo at 2.54, 2.73, 2.75, 3.41 and 3.54 Å. The sheet bends by 0.2 Å across the cell."}], "the_same_neutral_atoms_as_another_defect": {"lower_by_eV": {"HSE06": 1.86, "r²SCAN+rVV10": 1.71}, "method": "HSE06", "net_spin_μB": 1, "structure": "One Mo lies 0.44 Å outwards and 0.87 Å sideways from a site of S, with 3 S at 2.10 and 2.43 (×2) Å, 3 Mo at 2.63 (×2) and 3.26 Å and 1 Nb at 3.39 Å. One S lies 2.01 Å outwards and 0.53 Å sideways from a site of S, with 1 Mo at 2.10 Å. One Nb lies on a site of Mo, with 6 S at 2.44 (×4) and 2.47 (×2) Å and 7 Mo at 3.17 (×4), 3.19 (×2) and 3.39 Å. Those two sites are 3.95 Å apart."}, "run_times": ["r²SCAN+rVV10 single point in our DFT code (48 atoms): 16 s on 4 vCPUs (AMD EPYC).", "r²SCAN+rVV10 rough relaxations of the search, up to eight in turn, in our DFT code, 20 runs (49 atoms): 52 to 2,054 s each on 4 vCPUs (AMD EPYC 9755).", "relaxations with a learned potential, and not DFT (49 atoms): 4 s on one shared H100.", "relaxations with the learned potential PET-MAD, and not DFT (49 atoms): 116 s on 16 vCPUs (Intel Xeon).", "r²SCAN+rVV10 single point in our DFT code, 6 runs (108 to 109 atoms): 25 to 90 s each on 16 vCPUs (AMD EPYC, AMD EPYC 9755, Intel Xeon 6975P-C).", "r²SCAN+rVV10 relaxation in our DFT code, 12 runs (109 atoms): 74 to 401 s each on 16 vCPUs (AMD EPYC 9755, Intel Xeon 6975P-C, Intel Xeon Platinum 8488C).", "HSE06 single point in our DFT code (108 atoms): 13 s on one H200.", "HSE06 relaxation in our DFT code, 9 runs (109 atoms): 13 to 25 s each on one H100.", "r²SCAN+rVV10 search for a lower electronic state in our DFT code, 5 runs (109 atoms): 305 to 577 s each on 16 vCPUs (AMD EPYC 9755, Intel Xeon 6975P-C).", "HSE06 search for a lower electronic state in our DFT code, 5 runs (109 atoms): 29 to 51 s each on one H100.", "screened hybrid single point in our DFT code (108 atoms): 22 s on one H200.", "screened hybrid single point with a search for a lower electronic state in our DFT code, 4 runs (109 atoms): 41 to 91 s each on one H100.", "rev-vdW-DF2 single point in our DFT code (108 atoms): 21 s on 16 vCPUs (AMD EPYC).", "rev-vdW-DF2 relaxation with a search for a lower electronic state in our DFT code, 4 runs (109 atoms): 76 to 259 s each on 16 vCPUs (AMD EPYC 9755, Intel Xeon 6975P-C).", "r²SCAN+rVV10 spin–orbit single point in our DFT code (108 atoms): 10 s on one H200.", "r²SCAN+rVV10 spin–orbit single point with a search for a lower electronic state in our DFT code, 4 runs (109 atoms): 18 to 39 s each on one H100."]}